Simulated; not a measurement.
{"formula": "PuTeBr", "space_group": "Cmcm", "property": "band gap", "method": {"name": "HSE06, without phonons or spin–orbit coupling", "program": "dft", "known_error": "We have no test on such magnets, and in our tests on four magnetic dioxides of actinides HSE06 missed the measured gap by 0.3 eV on average."}, "notes": ["Whether the gap is direct is judged in the zone of the magnetic cell, which is twice as large as the crystal's primitive cell and folds its bands.", "Spin–orbit coupling, which is left out, splits a partly filled f shell, and may change this gap markedly.", "The remaining notes are on the crystal's structure and ground state.", "A partly filled 5f shell has several states in r²SCAN, and a calculation can end in one that is up to 0.1 eV per atom above the lowest, with another gap and another ranking of the magnetic orders.", "r²SCAN puts the filled 5f levels of plutonium too high and the empty ones too low, so the real gap may be much wider than r²SCAN's.", "r²SCAN+rVV10 can choose the wrong magnetic order, or give one to a crystal that really has none."], "caution": "The crystal's structure or ground state is in some doubt; see the notes after the results.", "structure": {"cell": {"a": 4.366, "b": 16.002, "c": 6.291}, "sites": [["Pu", "4c", 0, 0.1738, 0.25], ["Te", "4c", 0, 0.8156, 0.25], ["Br", "4c", 0, 0.5576, 0.25]], "relaxed_in": "r²SCAN+rVV10", "starting_structure": "a calculated one from the Alexandria database"}, "values": {"band_gap_eV": 1.96, "gap_type": "indirect", "least_direct_gap_eV": 2.31, "band_gap_with_spin_orbit_eV": null}, "ground_state": {"method": "r²SCAN+rVV10", "program": "dft", "energy_above_hull_meV_per_atom": 70, "band_gap_eV": 0.54, "band_gap_with_spin_orbit_eV": 0.48, "magnetic_order": "antiferromagnetic", "kind_of_order_is_decided_in_this_method": false}, "notes_on_the_results": {"notes": ["HSE06 with spin–orbit coupling isn't set up here for magnets. The change that the coupling makes in r²SCAN+rVV10 would leave a gap of 1.90 eV, but what it does to this partly filled shell there needn't hold in HSE06.", "The remaining notes are on the crystal's structure and ground state.", "The ground state's moments on plutonium are the spins alone, without the orbital moments that spin–orbit coupling brings. The real moments on plutonium, and their order, may be quite different, or they may vanish.", "A run with spin–orbit coupling can settle in several states, so it was started both afresh and from the saved density of a run without the coupling. The start from the density gives the values with the coupling, since it ended 40 meV per Pu atom below the fresh start, which had a gap of 0.47 eV. These starts can't rule out a still lower state. Each run that read the density was on the DFT code, and its time includes a repeat of the run that saved it.", "The magnetic order is undecided, since the states that were compared may fill their orbitals differently."]}, "run_times": {"this_property": ["HSE06 single point with band energies, 2 runs (12 atoms, 18 k-points, bands at 8 k-points, spin-polarised): 7.5 to 12 min each on 16 vCPUs (Intel Xeon).", "PBEsol+U single point, 2 runs (12 atoms, 8 k-points, spin-polarised): 14 to 57 s each on 4 vCPUs (Intel Xeon).", "PBEsol+U search for the lowest filling of the orbitals (12 atoms, 8 k-points, spin-polarised, light settings): 99 s on 4 vCPUs (Intel Xeon).", "Together these used 5.4 vCPU-hours."]}}